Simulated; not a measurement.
{"formula": "Fe3Pd2Pt2", "space_group": "C2/m", "property": "magnetic ground state among collinear orders", "method": {"name": "r²SCAN", "program": "dft", "known_error": "On metals of V to Ni other than oxides and halides in our tests, it told rightly whether a magnet has a net moment or is an antiferromagnet in 82 of 96, made strong magnets' net moments 14% too large on average, and gave moments to 13 of 22 that have no magnetic order. Its competing phases and elements may have used any of our builds. Put on one zero, their energies agreed within 0.13 meV per atom in nine of ten, but about one magnetic run in fifty ended in another state."}, "notes": ["The moments are spins alone, and a site's is that within a sphere whose radius is about 0.4 of its atom's shortest bond.", "A label such as Fe1 counts that element's sites, in the structure's order.", "The values with spin–orbit coupling rest on a further run, with no atom moved and the spins started along c. All the others leave it out.", "Moments that are too large can reverse the polarisation's sign, as they do in iron.", "r²SCAN puts the magnetic metals Cr, Fe and Co too low in energy beside many of their compounds, so one that has been made can seem unstable, most of all where that element is among its competing phases.", "In our tests r²SCAN made most magnetic metals' net moments too large, a few by over half. A weak moment can be several times too large, and even a large one may not be real."], "caution": "Some of these results are doubtful; see the notes after them.", "values": {"magnetic_order": "ferromagnetic", "kind_of_order_is_decided_in_this_method": true, "net_moment_μB_per_formula_unit": 10.7, "magnetisation_T": 1.27, "site_moments_μB": {"Fe1": 3.19, "Fe2": 3.29, "Pd": 0.24, "Pt": 0.42}, "spin_polarisation_at_fermi_level_percent": -58, "with_spin_orbit": {"sizes_of_spin_moments_μB": {"Fe": 3.24, "Pd": 0.22, "Pt": 0.4}, "net_spin_moment_μB_per_formula_unit": 10.6}, "without_it_on_the_same_k_points": {"sizes_of_spin_moments_μB": {"Fe": 3.25, "Pd": 0.22, "Pt": 0.41}, "net_spin_moment_μB_per_formula_unit": 10.63}, "list_of_orders": [{"order": "parallel spins", "energy_meV_per_magnetic_atom": 0}, {"order": "spins opposed in none of the Fe1–Fe2 pairs at 2.66 Å, none of the Fe2–Fe2 pairs at 2.80 Å and all at 4.68 Å", "energy_meV_per_magnetic_atom": 19.2}, {"order": "spins opposed in none of the Fe1–Fe2 pairs at 2.66 Å, all of the Fe2–Fe2 pairs at 2.80 Å and none at 4.68 Å", "energy_meV_per_magnetic_atom": 109}, {"order": "spins opposed in all of the Fe1–Fe2 pairs at 2.66 Å, all of the Fe2–Fe2 pairs at 2.80 Å and none at 4.68 Å", "energy_meV_per_magnetic_atom": 171}]}, "structure": {"cell": {"a": 8.621, "b": 3.729, "c": 6.201, "beta": 98.83}, "sites": [["Fe", "2a", 0, 0, 0], ["Fe", "4i", 0.291, 0, 0.8499], ["Pd", "4i", 0.1407, 0, 0.4232], ["Pt", "4i", 0.4205, 0, 0.2582]], "relaxed_in": "r²SCAN", "starting_structure": "a calculated one from the Alexandria database"}, "ground_state": {"method": "r²SCAN", "program": "dft", "energy_above_hull_meV_per_atom": 51}, "notes_on_the_results": {"notes": ["By their coarse meshes of k-points, the list's energies can be several meV off.", "The polarisation is averaged over about 0.1 eV, and is negative since it favours the minority spin.", "This is the lowest state found from 15 collinear starts. The list's distances and energies, per Fe, are from rougher runs with fewer k-points, on the structure relaxed from parallel spins. With the full k-points, and relaxed only where that promised a gain, the best other state lies 20 meV per Fe higher. The list leaves out further states, from +130 up."]}}